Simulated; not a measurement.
{"formula": "Mn5Co3", "space_group": "Cmmm", "property": "magnetocrystalline anisotropy and orbital moments", "method": {"name": "r²SCAN with spin–orbit coupling, in the projected form, by second variation, summed by tetrahedra, without the spins' canting", "program": "dft", "known_error": "On 20 ferromagnetic metals in our tests, given their measured structures and orders, it had the measured easy direction for 16 and the anisotropy constant within a factor of two for 10, but another order can reverse its sign. r²SCAN has no unique form for spins that can tilt. On 60 random magnets with small cells, in the DFT code but with smearing, older PAW data and coarser k-meshes, the spin–orbit part in its multicollinear form, which we trust less, differed from the projected form's by a median of 21%, and had the other sign for 6."}, "notes": ["These values belong to the calculated collinear order, which may well not be the real one, and another order would have others.", "The anisotropy field is 2K/M, the magnetic hardness is √(K/μ₀M²), and the bound on the energy product is for a coercivity as large as that field.", "The anisotropy is for 0 K, and includes the dipolar energy. We haven't tested the orbital moments against measurements.", "The remaining notes are on the crystal's structure and ground state.", "r²SCAN puts the magnetic metals Cr, Fe and Co too low in energy beside many of their compounds, so one that has been made can seem unstable, most of all where that element is among its competing phases.", "r²SCAN can give a metal moments that are too large, or that the real one lacks, and can choose the wrong order.", "r²SCAN's large moments on Mn made several metals' volumes over 5% too large in our tests."], "caution": "The crystal's structure or ground state is in some doubt; see the notes after the results.", "values": {"anisotropy_constant_MJ_per_m3": 0.11, "anisotropy_energy_meV_per_magnetic_atom": 0.0081, "easy_axis": "b", "hard_axis": "a", "direction_is_clear_of_the_k_point_error": true, "anisotropy_field_T": 0.16, "magnetic_hardness_parameter": 0.22, "bound_on_the_energy_product_kJ_per_m3": 192, "spin_magnetisation_T": 1.67, "orbital_moments_μB": {"spins along b": {"Mn1": 0.014, "Mn2": 0.011, "Mn3": 0.011, "Co1": 0.048, "Co2": 0.047}, "spins along c": {"Mn1": 0.012, "Mn2": 0.008, "Mn3": 0.013, "Co1": 0.05, "Co2": 0.046}}}, "structure": {"cell": {"a": 8.179, "b": 5.862, "c": 4.084}, "sites": [["Mn", "2a", 0, 0, 0], ["Mn", "4e", 0.25, 0.25, 0], ["Mn", "4j", 0, 0.2642, 0.5], ["Co", "2b", 0.5, 0, 0], ["Co", "4h", 0.2458, 0, 0.5]], "relaxed_in": "r²SCAN", "starting_structure": "a calculated one from the Alexandria database"}, "ground_state": {"method": "r²SCAN", "program": "dft", "energy_above_hull_meV_per_atom": 53, "magnetic_order": "ferrimagnetic"}, "notes_on_the_results": {"notes": ["In the calculated order, spins are parallel out to 2.50 Å, and opposed in all of the Mn1–Mn2 pairs at 2.52 Å and in none of the Co2–Mn3 pairs at 2.54 Å. An element's sites are numbered as they come in the structure. The real crystal's pattern can be another.", "Spin–orbit coupling is added to the collinear state by second variation. In r²SCAN the spin moments within atomic spheres are Mn1 −3.41, Mn2 3.30, Mn3 3.28, Co1 1.64, Co2 1.53 μB. The magnetic atoms are taken to be those of Mn1, Mn2, Mn3, Co1 and Co2.", "The easiest direction is b. Spins along c cost 0.0081 meV per magnetic atom more, and along a, the hardest, 0.0201. The barrier between the first two is K = 0.106 MJ/m³, to within about 0.004 from the k-points and how they are summed.", "In meV per magnetic atom, the energy along c less that along b is made of +0.0175 from spin–orbit coupling in second variation with smearing, −0.0001 from removing the smearing and −0.0093 from the dipolar fields between the atoms (without a sample's shape). Half the change in each element's spin–orbit energy is Mn +0.0099, Co +0.0074. That splits what two elements cause together equally between them, and would add up to the first part if second order were exact.", "Orbital moments are means over a site's atoms, projected on orthogonalised (Löwdin) atomic orbitals, in second variation, and positive where parallel to the atom's spin.", "The dipolar part is summed over the spin density of the run without spin–orbit coupling. It leaves out each atom's field on itself, taking an atom to be all the points that lie nearest to it. With touching spheres as the atoms, it would be −0.0095 meV per magnetic atom, in place of −0.0093.", "In its projected form, r²SCAN sees the spin density only along the direction that is being tested, so a tilt of the spins away from that direction has no exchange field. Symmetry lets the spins cant when they lie along some of these directions. The projected form leaves out the energy of that canting, which can exceed the whole anisotropy, and reverse its sign.", "The finest k-mesh has 4,096 points. The directions' energies are summed on it by tetrahedra, which have no smearing but converge more slowly with the k-mesh. The density, the spin and orbital moments and the elements' shares have a Gaussian smearing of 0.1 eV. The PAW data and the cutoff, of 561 eV, are the defaults of the DFT code.", "The remaining notes are on the crystal's structure and ground state.", "The crystal's relaxation moved far from the starting structure."]}, "run_times": {"this_property": ["r²SCAN single point (8 atoms, 512 k-points, spin-polarised): 39 s on 4 vCPUs (Intel Xeon).", "NumPy and SciPy, dipolar sum over the spin density: 4 s on 4 vCPUs (Intel Xeon).", "r²SCAN single point with force-theorem magnetic anisotropy, continued from the converged state (8 atoms, 512 k-points, 4,096-point k-mesh for the non-self-consistent bands, spin-polarised): 10 min on 4 vCPUs (Intel Xeon).", "Together these used 43 vCPU-minutes."]}}